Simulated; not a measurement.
{"step": "cyclo[CH(O)CH2CH2CHCHCH2CH2CH]* → cod* + O*", "abbreviations": {"cod": "1,5-cyclooctadiene, C8H12"}, "face": "Rh(100)", "about": "Part of a network of reactions for the thermal atomic layer deposition of Rh on itself. The slab was cut from the crystal at rev-vdW-DF2's lattice (a = 3.811 Å), and is 7.6 Å thick, with its lowest 60% of atoms held. In rev-vdW-DF2 its surface energy is 14% above that of the lowest face that was tried, (111). In rev-vdW-DF2's tests of this slab with Cl, CO and an adatom, a finer k-mesh than the energies' moved an energy of adsorption by up to 0.01 eV (0.6%), a wider cell (where the site was the same) by 0.007 eV (0.4%), and more held layers by 0.02 eV (1.1%), where the percentages are of those energies' mean size.", "method": "Plane-wave PAW DFT in our DFT code. rev-vdW-DF2 made the structures and vibrations, from starts that learned potentials proposed, and r²SCAN+rVV10, optB88-vdW and RPBE are single points on those structures. optB88-vdW is close kin to rev-vdW-DF2, so their agreement shows little, and RPBE has no dispersion, so it binds large fragments too weakly. A star marks what is adsorbed. Each fragment is alone in its cell on a clean face, where a film that grows is crowded and rough. Energies are electronic, with no zero-point energy unless they say so. The slab is Rh80, with its lowest 48 atoms held, in a cell of 1.16 nm² by 25 Å, with a dipole correction. Its k-mesh is 2×2 shifted for structures and 3×3 for energies, which are extrapolated from a Gaussian smearing of 0.2 eV. Each energy had a search for lower electronic states. rev-vdW-DF2's also tested for a magnet, and the other methods have spin only where it found one. Wavenumbers are with the slab held still, so by the reduced mass the stretch of a bond to one of its atoms is too low, by up to about half where that atom is much the lighter. Reactants and products are each at their lowest found, and apart, from runs that aren't among those timed here. Atoms count as bonded within 1.22 times the sum of their covalent radii plus 0.1 Å, and hollows of different stacking aren't told apart.", "search": "The learned potential PET-MAD began 18 scans and 40 guesses with the bonds half made, and refined the lowest, which it also tried at 24 other places. Another learned potential climbed from 32 copies of the lowest tops. DFT tried 4 of the lowest paths, and a lower one may exist. Moves between sites and conformers are taken to be faster than the step. One calculator jumped between all these structures, which is the likely cause of any warning on its trajectory's energy.", "known_errors": ["Against 15 barriers of small molecules on Ru, Rh, Ir and NiAl, derived from measurements (three are those of functionals that match molecular beams, one of them RPBE), the mean absolute error was 0.41 eV (46% of the mean size) in rev-vdW-DF2, 0.50 (55%) in r²SCAN+rVV10, 0.35 (39%) in optB88-vdW and 0.16 (18%) in RPBE. On average rev-vdW-DF2 put the 7 from the gas 0.56 eV (77%) too low, the 5 splittings on the surface 0.29 eV (31%) too low and the 3 recombinations 0.28 eV (22%) too high. In rev-vdW-DF2, 29 differences between them of over 0.2 eV (0.87 on average) were 58% off, and 86% had the right sign. So rev-vdW-DF2 missed our pass mark (0.2 eV and 25%, with differences under 50% off and 85% right in sign). RPBE met it. Trends between faces are barely tested. No measured case had a halogen, a precursor or a large ligand, or was on Mo or a silicide.", "A random 162 steps were searched again on PET-MAD alone, about three times as hard and from another seed. In rev-vdW-DF2 its top was over 0.1 eV lower (about 14% of a typical barrier) in 24, and that much higher in 11. Only 10 of the lower ones were converged saddles that lead to the products, and those were at most 0.5 eV lower.", "As a test of the program alone, VASP made r²SCAN+rVV10 single points on the same structures for 1099 steps of smaller fragments without spin. Its barriers differed from our DFT code's by a mean 0.004 eV (0.6% of their mean size), and by at most 0.03."], "outcome": "The top is a saddle that was converged on DFT's forces, with a negative curvature along its mode. DFT relaxations from its two sides gave the structures before and after it. Those could stop at 0.05 eV/Å, so either may be a shelf and no true minimum.", "top_above_the_reactants_eV": {"rev-vdW-DF2": 0.85, "r²SCAN+rVV10": 1.0, "optB88-vdW": 0.77, "RPBE": 0.82, "range": "0.23 eV, 27% of their mean size (0.23 eV without RPBE)"}, "reaction_energy_eV": {"rev-vdW-DF2": -0.33, "r²SCAN+rVV10": -0.28, "optB88-vdW": -0.4, "RPBE": -0.4, "range": "0.12 eV, 34% of their mean size (0.12 eV without RPBE)", "signs": "agree"}, "rates": {"about": "By transition-state theory, at kT/h over the highest in free energy of the top and the two sides, with no tunnelling, diffusion or count of equivalent paths. Where two fragments meet, a constant is per site, and is to be multiplied by both coverages. The adsorbate's atoms vibrate harmonically on a rigid slab, with imaginary modes and those under 50 cm⁻¹ raised to that, which understates the entropy of what is loosely bound.", "°C": [200, 300, 400], "forward": {"rev-vdW-DF2_zero_point_change_to_the_top_eV": -0.05, "rev-vdW-DF2_prefactor_over_the_top_at_300_°C_per_s": "2.4e+13", "log10_rate_constant_per_s": {"rev-vdW-DF2": [4.8, 6.4, 7.5], "r²SCAN+rVV10": [3.2, 5.1, 6.4], "optB88-vdW": [5.7, 7.1, 8.1], "RPBE": [5.1, 6.6, 7.7], "range": [2.5, 2.0, 1.7], "range_without_RPBE": [2.5, 2.0, 1.7]}}, "backward": {"rev-vdW-DF2_zero_point_change_to_the_top_eV": 0.01, "rev-vdW-DF2_prefactor_over_the_top_at_300_°C_per_s": "1.3e+12", "log10_rate_constant_per_s": {"rev-vdW-DF2": [-0.5, 1.7, 3.2], "r²SCAN+rVV10": [-1.5, 0.8, 2.5], "optB88-vdW": [-0.4, 1.8, 3.3], "RPBE": [-0.9, 1.4, 2.9], "range": [1.1, 1.0, 0.8], "range_without_RPBE": [1.1, 1.0, 0.8]}}}, "in_rev-vdW-DF2": {"apart": {"cyclo[CH(O)CH2CH2CHCHCH2CH2CH]*": "O to 2 Rh; C to 2 Rh (×2); H to 1 Rh (×2); C to 1 Rh", "cod*": "C to 1 Rh (×4)", "O*": "O to 4 Rh"}, "along_the_path": {"before": {"eV_against_the_top_on_the_structures_mesh": -0.81, "parting_O1–C2_Å": 1.43, "bonded": "O to 2 Rh; C to 1 Rh; C to 2 Rh (×2); H to 1 Rh (×2)"}, "top": {"eV_against_the_top_on_the_structures_mesh": 0.0, "parting_O1–C2_Å": 2.05, "bonded": "O to 2 Rh; C to 1 Rh (×2); C to 2 Rh; H to 1 Rh"}, "after": {"eV_against_the_top_on_the_structures_mesh": -1.09, "parting_O1–C2_Å": 3.98, "bonded": "O to 4 Rh; C to 1 Rh (×4); H to 1 Rh"}}, "at_the_top": {"bonds_to_the_slab_Å": {"O1–Rh(s)": [1.95, 1.96], "C4–Rh(s)": [2.18], "C12–Rh(s)": [2.28, 2.35], "C14–Rh(s)": [2.09], "H15–Rh(s)": [2.01]}, "own_bonds_Å": {"C2–C4": 1.43, "C4–C6": 1.52, "C6–C9": 1.53, "C9–C12": 1.52, "C12–C14": 1.44, "C14–C16": 1.52, "C2–C19": 1.5, "C16–C19": 1.55}, "bader_charge_e": -0.7, "bader_charges_e": {"O1": -0.76, "C2": 0.09, "C4": -0.12, "C6": 0.04, "C9": 0.06, "C12": -0.16, "C14": -0.1, "C16": 0.05, "C19": 0.06}, "work_function_eV": {"clean": 5.37, "with_it": 4.17}, "d_band_centre_of_the_bonded_atoms_when_clean_eV": -1.69, "largest_move_of_a_slab_atom_Å": 0.15, "wavenumbers_cm-1": "368i 77 88 119 182 190 209 224 247 296 308 349 369 412 430 471 546 627 654 713 731 793 799 826 853 890 949 955 982 992 1027 1054 1109 1143 1145 1171 1192 1214 1220 1240 1271 1282 1320 1328 1346 1354 1373 1391 1405 1414 1443 2487 2522 2584 2845 2876 2882 2900 2915 2922 2963 2981 3049", "structure_Å": "O1 0.00 0.00 1.45; C2 0.62 1.44 2.76; H3 1.32 0.64 2.98; C4 1.23 2.62 2.23; H5 2.33 2.50 2.23; C6 0.89 4.02 2.74; H7 1.45 4.18 3.68; H8 1.35 4.77 2.04; C9 -0.56 4.44 2.98; H10 -0.91 4.06 3.96; H11 -0.57 5.54 3.06; C12 -1.61 4.05 1.95; H13 -2.37 4.88 1.78; C14 -2.28 2.77 2.01; H15 -3.41 2.87 1.89; C16 -2.02 1.67 3.02; H17 -2.70 1.85 3.88; H18 -2.37 0.73 2.56; C19 -0.62 1.42 3.62; H20 -0.67 0.43 4.09; H21 -0.44 2.14 4.44; Rh(s) -1.41 -0.04 0.10; Rh(s) 1.40 -0.05 0.08; Rh(s) 1.34 2.66 0.06; Rh(s) -1.34 2.68 0.14; Rh(s) -1.35 5.38 0.04; Rh(s) -4.09 2.64 0.01"}}, "run_times": ["a search for a fragment's poses with the learned potential PET-MAD (101 atoms): 668 s on 16 vCPUs (AMD EPYC).", "a search for a step's saddles with the learned potential PET-MAD (101 atoms): 744 s on 16 vCPUs (AMD EPYC).", "rev-vdW-DF2 search for a saddle and its ends in our DFT code, with the learned potential PET-MAD choosing the steps, 2 runs (101 atoms): 1,331 to 2,388 s each on 16 vCPUs (AMD EPYC, Intel Xeon).", "rev-vdW-DF2 relaxation of a slab in our DFT code (80 atoms): 67 s on 16 vCPUs (Intel Xeon).", "rev-vdW-DF2 single point on a slab in our DFT code, with a search for lower electronic states, 3 runs (80 to 101 atoms): 36 to 579 s each on 16 vCPUs (AMD EPYC).", "r²SCAN+rVV10 single point on a slab in our DFT code, with a search for lower electronic states, 2 runs (80 to 101 atoms): 157 to 325 s each on 16 vCPUs (AMD EPYC).", "optB88-vdW single point on a slab in our DFT code, with a search for lower electronic states, 2 runs (80 to 101 atoms): 129 to 244 s each on 16 vCPUs (Intel Xeon).", "RPBE single point on a slab in our DFT code, with a search for lower electronic states, 2 runs (80 to 101 atoms): 125 to 153 s each on 16 vCPUs (Intel Xeon).", "searches for saddles and their ends with a learned potential, and not DFT (101 atoms): 18 s on one shared H100.", "rev-vdW-DF2 force constants of an adsorbate by finite differences in our DFT code, 4 runs (101 atoms): 536 to 2,419 s each on 16 vCPUs (AMD EPYC, Intel Xeon)."]}